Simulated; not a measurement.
{"formula": "C3H6BrLiN2", "space_group": "P2_1/c", "property": "electric field gradients and quadrupole couplings", "method": {"name": "r²SCAN+rVV10", "program": "dft", "known_error": "In our tests on 74 crystals, 83 quadrupole couplings of various elements lay typically 10% from the measured ones, and within 25% four times in five, though small ones can be far off."}, "notes": ["The gradients are for atoms at rest. Vzz is the tensor's principal value of largest size. A coupling is the size of eQVzz/h, for the isotope's tabulated quadrupole moment Q (Stone, IAEA, INDC(NDS)-0833, 2021). A site's number counts its element's sites in the structure's order.", "Our tests had no ²H, and no ¹⁴N in a molecule. Where water or a CH₃, NH₃ or NH₄ group turns, a measured coupling is an average, and can be far smaller.", "The remaining notes are on the crystal's structure and ground state.", "The gap in r²SCAN+rVV10 is typically 20 to 30% too narrow, by our tests."], "values": {"sites": {"Li": {"Vzz_1e21_V_per_m2": -0.101, "asymmetry": 0.44, "isotope": "7Li", "quadrupole_coupling_size_MHz": 0.098, "highest_NQR_line_MHz": 0.05}, "C1": {"Vzz_1e21_V_per_m2": 3.96, "asymmetry": 0.05}, "C2": {"Vzz_1e21_V_per_m2": -2.63, "asymmetry": 0.07}, "C3": {"Vzz_1e21_V_per_m2": 3.81, "asymmetry": 0.03}, "N1": {"Vzz_1e21_V_per_m2": -11.4, "asymmetry": 0.17, "isotope": "14N", "quadrupole_coupling_size_MHz": 5.62, "highest_NQR_line_MHz": 4.46}, "N2": {"Vzz_1e21_V_per_m2": 5.86, "asymmetry": 0.41, "isotope": "14N", "quadrupole_coupling_size_MHz": 2.9, "highest_NQR_line_MHz": 2.47}, "H1": {"Vzz_1e21_V_per_m2": 2.71, "asymmetry": 0.08, "isotope": "2H", "quadrupole_coupling_size_MHz": 0.187, "highest_NQR_line_MHz": 0.144}, "H2": {"Vzz_1e21_V_per_m2": 2.67, "asymmetry": 0.08, "isotope": "2H", "quadrupole_coupling_size_MHz": 0.184, "highest_NQR_line_MHz": 0.142}, "H3": {"Vzz_1e21_V_per_m2": 2.62, "asymmetry": 0.08, "isotope": "2H", "quadrupole_coupling_size_MHz": 0.181, "highest_NQR_line_MHz": 0.139}, "H4": {"Vzz_1e21_V_per_m2": 2.76, "asymmetry": 0.09, "isotope": "2H", "quadrupole_coupling_size_MHz": 0.191, "highest_NQR_line_MHz": 0.147}, "H5": {"Vzz_1e21_V_per_m2": 2.8, "asymmetry": 0.08, "isotope": "2H", "quadrupole_coupling_size_MHz": 0.194, "highest_NQR_line_MHz": 0.149}, "H6": {"Vzz_1e21_V_per_m2": 2.75, "asymmetry": 0.08, "isotope": "2H", "quadrupole_coupling_size_MHz": 0.19, "highest_NQR_line_MHz": 0.147}, "Br": {"Vzz_1e21_V_per_m2": -3.41, "asymmetry": 0.13, "Vzz_axis": "at 71° to its shortest bond (to Li)", "isotope": "79Br", "quadrupole_coupling_size_MHz": 25.5, "highest_NQR_line_MHz": 12.8}}}, "structure": {"cell": {"a": 4.132, "b": 17.246, "c": 8.595, "beta": 99.01}, "sites": [["Li", "4e", 0.2353, 0.061, 0.4328], ["C", "4e", 0.0141, 0.1331, 0.0062], ["C", "4e", 0.0771, 0.2354, 0.4198], ["C", "4e", 0.2937, 0.6846, 0.7485], ["N", "4e", 0.0804, 0.6991, 0.5986], ["N", "4e", 0.2093, 0.1755, 0.4339], ["H", "4e", 0.2058, 0.607, 0.4608], ["H", "4e", 0.1715, 0.6473, 0.8242], ["H", "4e", 0.1424, 0.0894, 0.9466], ["H", "4e", 0.1707, 0.1529, 0.1125], ["H", "4e", 0.358, 0.7397, 0.807], ["H", "4e", 0.5151, 0.6554, 0.7255], ["Br", "4e", 0.3112, 0.5078, 0.1977]], "relaxed_in": "r²SCAN+rVV10", "starting_structure": "a measured one from the Crystallography Open Database"}, "ground_state": {"method": "r²SCAN+rVV10", "program": "dft", "energy_above_hull_meV_per_atom": 216, "magnetic_order": "none"}, "notes_on_the_results": {"notes": ["Among the atoms of Br, Vzz lies along 2 different directions.", "By Löwdin's projections, Br's p orbital along the axis of Vzz holds 1.93 electrons, and the two across it 1.91 each on average. These counts move charge from anions to cations, so they compare only between sites with like neighbours, and to about 0.03 electron. In our tests an imbalance of under 0.2 electron followed the gradient poorly.", "The remaining notes are on the crystal's structure and ground state.", "Its volume ends 7% smaller than in the measured structure from which it began. The calculation leaves out thermal and zero-point expansion."]}, "run_times": {"this_property": ["r²SCAN+rVV10 single point with electric field gradients (52 atoms, 72 k-points): 16 s on 16 vCPUs (AMD EPYC).", "r²SCAN+rVV10 single point (52 atoms, 72 k-points): 16 s on 16 vCPUs (AMD EPYC).", "Together these used 8.5 vCPU-minutes."]}}